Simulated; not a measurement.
{"formula": "Ag2AuSbSe4", "space_group": "I-4", "property": "relaxed structure and formation energy", "method": {"name": "r²SCAN+rVV10", "program": "dft"}, "notes": ["A learned potential took the relaxation's first steps, and DFT finished it. No distortion of lower symmetry was looked for, except any that an order of spins or orbitals brings, so the crystal may be unstable against one.", "The values with spin–orbit coupling rest on a further run, with no atom moved. All the others leave it out.", "The hull is built from a list of measured and predicted phases of these elements, in the same method. Most of those were relaxed by a learned potential and then loosely by DFT, which in a few left the potential's cell as it was.", "In our tests the cohesive energies of 22 transition metals missed by 0.4 eV per atom on average, and a compound carries its elements' errors in proportion.", "A label such as Ag1 counts that element's sites, in the structure's order.", "The formation energy is relative to fcc Ag, fcc Au, rhombohedral Sb and trigonal Se.", "Our list of phases has no other structure of this formula, so none was compared.", "r²SCAN+rVV10 puts Cu's and Ag's filled d levels too high, so such a compound's gap is typically 0.6 to 1.1 eV too narrow, and can close."], "caution": "Some of these results are doubtful; see the notes after them.", "structure": {"cell": {"a": 6.027, "c": 11.864}, "sites": [["Ag", "2a", 0, 0, 0], ["Ag", "2c", 0, 0.5, 0.25], ["Au", "2b", 0, 0, 0.5], ["Sb", "2d", 0, 0.5, 0.75], ["Se", "8g", 0.24, 0.2536, 0.6247]], "relaxed_in": "r²SCAN+rVV10", "before_relaxation": {"source": "a calculated one from the Alexandria database", "space_group": "I-4", "cell": {"a": 6.116, "c": 12.112}, "sites": [["Ag", "2a", 0, 0, 0], ["Ag", "2c", 0, 0.5, 0.25], ["Au", "2b", 0, 0, 0.5], ["Sb", "2d", 0, 0.5, 0.75], ["Se", "8g", 0.2403, 0.2523, 0.6244]]}}, "values": {"formation_energy_eV_per_atom": -0.048, "energy_above_hull_meV_per_atom": 124, "cohesive_energy_eV_per_atom": 3.02, "band_gap_eV": 0.0, "states_at_fermi_level_per_eV_per_atom": 0.02, "unenhanced_sommerfeld_coefficient_mJ_per_K2_per_mol_of_atoms": 0.06, "density_g_per_cm3": 6.55, "volume_Å3_per_atom": 26.94, "magnetic_order": "none", "formation_energy_with_spin_orbit_eV_per_atom": -0.042, "band_gap_with_spin_orbit_eV": 0.0, "states_at_fermi_level_with_spin_orbit_per_eV_per_atom": 0.016, "dimensions_of_bonding": 3, "is_polar": false, "nearest_neighbours_Å": {"Sb–Se": 2.55, "Au–Se": 2.57, "Ag–Se": 2.62}, "neighbours": {"Ag1": "4 Se at 2.62 Å [AgSe₄ tetrahedron]", "Ag2": "4 Se at 2.65 Å [AgSe₄ tetrahedron]", "Au": "4 Se at 2.57 Å [AuSe₄ tetrahedron]", "Sb": "4 Se at 2.55 Å [SbSe₄ tetrahedron]", "Se": "1 Sb at 2.55 Å, 1 Au at 2.57 Å and 2 Ag at 2.62 and 2.65 Å"}, "lowest_mixture_of_other_formulas": [{"formula": "AgAuSe2", "space_group": "C2/m", "share_of_atoms": 0.5, "formation_energy_eV_per_atom": -0.112, "structure_is_from": "Alexandria"}, {"formula": "AgSbSe2", "space_group": "C2/c", "share_of_atoms": 0.5, "formation_energy_eV_per_atom": -0.231, "structure_is_by_analogy": true}], "energy_above_that_mixture_meV_per_atom": 124}, "notes_on_the_results": {"notes": ["The states at the Fermi level are averaged over about 0.1 eV. Its bands overlap so little that this average may be what gives it most of them, so they and the Sommerfeld coefficient are only rough.", "Through its 4 Se, each Ag shares corners with 4 Ag (Ag–Se–Ag 107°), 4 Au and 4 Sb. Through its 4 Se, Au shares corners with 8 Ag and 4 Sb. Through its 4 Se, Sb shares corners with 8 Ag and 4 Au.", "No lower state came from starting with parallel spins.", "Any gap is under 0.05 eV, as the valence and conduction bands touch or nearly do.", "With spin–orbit coupling any gap is at most 0.01 eV."], "on_the_method": {"known_error": "On compounds with a large volume per atom in our tests, it missed measured formation enthalpies by 0.06 eV per atom and volumes by 1.7% on average. Its competing phases and elements may have used any of our builds. Put on one zero, their energies agreed within 0.13 meV per atom in nine of ten, but about one magnetic run in fifty ended in another state."}}, "run_times": {"relaxation_and_ground_state": ["The learned potential PET-MAD, first guess at the structure, which DFT may not use (8 atoms): 13 s on 4 vCPUs (AMD EPYC).", "r²SCAN+rVV10 single point, 4 runs (8 atoms): from 12 s (144 k-points, light settings) to 20 s (144 k-points, spin-polarised, light settings) on 4 vCPUs (AMD EPYC), summing to 65 s.", "r²SCAN+rVV10 single point (8 atoms, 432 k-points): 9 s on 16 vCPUs (AMD EPYC).", "r²SCAN+rVV10 relaxation (8 atoms, 200 k-points, 5 steps): 14 s on 16 vCPUs (AMD EPYC).", "r²SCAN+rVV10 single point with band energies, 2 runs (8 atoms, 200 k-points): 15 s (bands at 162 k-points) and 37 s (bands at 476 k-points) on 16 vCPUs (AMD EPYC).", "r²SCAN+rVV10 single point with band energies, 2 runs (8 atoms, 200 k-points): 17 s (bands at 6 k-points) and 19 s (bands at 13 k-points) on 4 vCPUs (AMD EPYC).", "r²SCAN+rVV10 single point with density of states (8 atoms, 5×5×5 k-mesh, 10×10×10 k-mesh for the density of states): 16 s on 16 vCPUs (AMD EPYC).", "r²SCAN+rVV10+SOC single point with density of states (8 atoms, 5×5×5 k-mesh, 10×10×10 k-mesh for the density of states): 2.0 min on 16 vCPUs (AMD EPYC).", "r²SCAN+rVV10+SOC single point with band energies (8 atoms, 5×5×5 k-mesh, bands at 10 k-points): 14 s on 16 vCPUs (AMD EPYC).", "Together these used 68 vCPU-minutes."]}}